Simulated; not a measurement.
{"formula": "MnIr3", "space_group": "Pm-3m", "property": "thermal expansion", "method": {"name": "the quasi-harmonic approximation to first order (Grüneisen's relation), by finite displacements in r²SCAN", "program": "The DFT code for the forces and stresses, with our own scripts for the phonons and their sums", "known_error": "In our test of r²SCAN on 24 metals, mostly elements, the mean coefficient near 300 K was typically 10% from the measured one, and nine in ten were within 27%."}, "notes": ["The phonons are frozen waves at 6 special wavevectors, in supercells of up to 24 atoms, with the crystal pulled and pushed by up to 0.8%.", "The modes and the stiffness are kept as at 0 K, so above 300 K a real crystal's coefficient usually rises further than these do.", "The full quasi-harmonic approximation, which lets the crystal soften as it swells, is no surer than the first order. Here the full approximation takes each frequency as a straight line in the strain. In our test on seven cubic crystals, a fifth to a third of its rise over the first-order value came from that simplification.", "The listed modes are at the volume of 0 K, and their Grüneisen parameters are for pressure from all sides. A single mode's is less sure than a group's, above all at a low frequency.", "Left out are defects, melting and other changes of phase, and any anharmonicity beyond the modes' shift with strain.", "The spins are held in their order of 0 K at every temperature, so the change of volume as that order is lost, as in Invar, is left out too, as is their heat capacity.", "In our test of r²SCAN on magnetic metals, the mean coefficient was 1% too high for Fe, 18% too high for Co, 19% too low for Ni (against values from memory), and 2.4 times the measured one for Cr, which is near its Néel point.", "A mean coefficient is over the directions, and at one temperature unless a range is named. The bulk moduli are Reuss's bound. Those at 0 and 300 K are the static lattice's at those temperatures' volumes, so they have only the softening that comes from swelling. The modes are grouped by frequency, and their Grüneisen parameters are weighted by heat capacity. Those, the thermal pressures and any compliances are at the volume of 0 K with zero-point motion, and the mean coefficient is the thermal pressure over three times the modulus there.", "Wavevectors q are in the reciprocal axes of the conventional cell.", "The values leave out spin–orbit coupling.", "The remaining notes are on the crystal's structure and ground state.", "r²SCAN can give a metal moments that are too large, or that the real one lacks, and can choose the wrong order."], "caution": "The crystal's structure or ground state is in some doubt; see the notes after the results.", "structure": {"cell": {"a": 3.819}, "sites": [["Mn", "1a", 0, 0, 0], ["Ir", "3c", 0, 0.5, 0.5]], "relaxed_in": "r²SCAN", "starting_structure": "a calculated one from the Open Quantum Materials Database"}, "values": {"mean_linear_expansion_at_300_K_1e-6_per_K": 8.4, "mean_linear_expansion_by_temperature_1e-6_per_K": {"100 K": 6.0, "200 K": 7.9, "300 K": 8.4, "400 K": 8.6, "500 K": 8.7, "700 K": 8.8, "1000 K": 9.0, "1300 K": 9.1}, "mean_linear_expansion_from_300_to_1000_K_1e-6_per_K": 8.8, "fully_quasi_harmonic_expansion_at_300_K_1e-6_per_K": 8.9, "electrons_part_of_expansion_1e-6_per_K": 0.1, "mean_gruneisen_parameter_at_300_K": 2.43, "mean_frequency_by_third_of_the_modes_cm-1": {"lowest": 96, "middle": 136, "highest": 212}, "gruneisen_parameter_by_third_of_the_modes": {"lowest": 2.2, "middle": 3.0, "highest": 2.3}, "part_of_mean_expansion_by_third_of_the_modes_1e-6_per_K": {"lowest": 2.5, "middle": 3.3, "highest": 2.4}, "thermal_pressure_at_300_K_MPa_per_K": 7.1, "zero_point_swelling_percent_of_volume": 0.27, "volume_at_300_K_Å3_per_atom": 14.04, "density_at_300_K_g_per_cm3": 18.67, "static_bulk_modulus_GPa": 284, "bulk_modulus_at_0_K_GPa": 281, "bulk_modulus_at_300_K_GPa": 274, "heat_capacity_at_constant_pressure_at_300_K_J_per_K_mol_atoms": 24.9, "specific_heat_at_300_K_J_per_g_K": 0.158, "electrons_part_of_heat_capacity_J_per_K_mol_atoms": 0.7, "calculated_wavevectors": [{"at": "q = (1/6, 0, 0)", "percent_of_zone": 7.4, "modes_as_cm-1_and_gruneisen_parameter": [[45, 2.1], [45, 2.1], [66, 2.1], [103, 2.9], [110, 2.8], [110, 2.8], [150, 3.3], [150, 3.3], [166, 2.9], [211, 2.09], [211, 2.09], [213, 2.07]]}, {"at": "X", "percent_of_zone": 3.7, "modes_as_cm-1_and_gruneisen_parameter": [[80, 3.0], [80, 3.0], [116, 2.6], [116, 2.6], [118, 2.2], [138, 2.1], [148, 3.5], [148, 3.5], [176, 2.42], [220, 2.07], [220, 2.07], [244, 2.06]]}, {"at": "q = (1/3, 1/6, 0)", "percent_of_zone": 29.6, "modes_as_cm-1_and_gruneisen_parameter": [[79, 2.0], [92, 2.3], [103, 2.7], [112, 2.9], [119, 2.4], [131, 2.8], [149, 3.4], [156, 2.8], [173, 2.95], [210, 2.09], [216, 2.07], [236, 2.06]]}, {"at": "q = (1/2, 1/3, 0)", "percent_of_zone": 14.8, "modes_as_cm-1_and_gruneisen_parameter": [[89, 0.9], [107, 2.8], [115, 2.2], [122, 2.6], [126, 2.9], [129, 2.8], [140, 2.8], [146, 3.1], [186, 2.75], [228, 2.02], [228, 2.01], [230, 2.08]]}, {"at": "q = (1/3, 1/3, 1/6)", "percent_of_zone": 29.6, "modes_as_cm-1_and_gruneisen_parameter": [[77, 1.6], [90, 2.1], [107, 1.9], [124, 2.8], [125, 3.2], [136, 3.0], [136, 2.8], [151, 2.7], [187, 2.91], [214, 2.09], [220, 2.07], [236, 2.04]]}, {"at": "q = (1/2, 1/3, 1/3)", "percent_of_zone": 14.8, "modes_as_cm-1_and_gruneisen_parameter": [[90, 1.9], [98, 1.1], [99, 1.0], [107, 2.9], [118, 2.6], [120, 3.3], [123, 3.4], [132, 3.3], [207, 2.71], [210, 2.12], [218, 2.16], [225, 2.09]]}]}, "ground_state": {"method": "r²SCAN", "program": "dft", "energy_above_hull_meV_per_atom": 29, "magnetic_order": "antiferromagnetic"}, "notes_on_the_results": {"notes": ["As a check, a set that samples the zone more coarsely (2 special wavevectors, in supercells of up to 32 atoms) gives a mean coefficient of 8.4 × 10⁻⁶/K and a mean Grüneisen parameter of 2.43, both at 300 K. Both sets were chosen by the learned potential PET-OMat, which gives 13.0 × 10⁻⁶/K for the mean coefficient at 300 K, on a structure that the potential relaxed and DFT didn't.", "In the coarser set of wavevectors, the Grüneisen parameters of the groups of modes differ by up to 0.07, and their mean frequencies by up to 3%.", "No mode at these wavevectors has a negative Grüneisen parameter.", "In DFT the crystal has no imaginary mode at the wavevectors that were calculated for these numbers, near the volume that zero-point motion gives it. The electrons are smeared by 0.25 eV, which can hide an instability that comes from states near the Fermi level. The crystal is stable throughout the zone in the learned potential PET-OMat, on a structure that the potential relaxed and DFT didn't.", "A separate calculation of its harmonic spectrum, by frozen waves, found no imaginary mode at its own wavevectors.", "The remaining notes are on the crystal's structure and ground state.", "Another structure of this formula, one built by analogy with a form of FeIr₃, in space group I4/mmm, lies 13 meV per atom below the crystal.", "In its magnetic order, a distortion strains the crystal by up to 0.6%, which is averaged out in the structure that is given."]}, "run_times": {"this_property": ["The learned potential PET-OMat, relaxation, and quasi-harmonic phonons in supercells (4-atom unit cell): 25 s on 4 vCPUs (AMD EPYC).", "r²SCAN single point, 48 runs (spin-polarised): from 8 s (8 atoms, 1,210 k-points) to 3.1 min (24 atoms, 90 k-points) on 16 vCPUs, summing to 67 min.", "Together these used 18 vCPU-hours."]}}